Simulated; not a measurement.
{"formula": "Ca3Ga4O9", "space_group": "Cmm2", "property": "surface energy and band edges", "of": {"face": "(1 1 0)", "termination": "half a plane of O, with Ga at 0.38 Å beneath it as cut"}, "method": {"name": "r²SCAN on a slab, with HSE06 for the band edges that are marked so", "program": "dft", "known_error": "In our tests on ten faces, ionisation energies were on average 0.4 eV off in HSE06 and 0.8 in r²SCAN, and up to 1.1 and 1.7 too low (MgO), and seven faces' affinities 0.3 and 0.4 eV off on average, and up to 0.9 and 1.2; the surface energy is untested."}, "notes": ["The band edges are the crystal's own, and leave out the face's states in the gap.", "The cut leaves half of one plane on each side, and a face that ends in a whole plane can have very different values.", "The cut breaks 10.2 Ca–O (2.34 to 2.97 Å) and 6.8 Ga–O (1.84 to 1.90 Å) bonds per nm², for the two new faces together.", "The slab is bare and stoichiometric. A learned potential (PET-OMat) chose its cut and starting positions, from which r²SCAN relaxed it, with its middle held. A reconstruction may have been missed.", "The remaining notes are on the crystal's structure and ground state.", "The gap in r²SCAN is typically 20 to 30% too narrow, by our tests."], "caution": "Some of these results are doubtful; see the notes after them.", "structure": {"cell": {"a": 14.347, "b": 16.776, "c": 5.308}, "sites": [["Ca", "2a", 0, 0, 0], ["Ca", "4d", 0.2401, 0, 0.0519], ["Ca", "4e", 0, 0.4022, 0.0957], ["Ca", "8f", 0.1295, 0.2097, 0.0382], ["Ga", "4d", 0.3878, 0, 0.612], ["Ga", "4e", 0, 0.2624, 0.5321], ["Ga", "8f", 0.1088, 0.0941, 0.5149], ["Ga", "8f", 0.2005, 0.3346, 0.565], ["O", "2b", 0, 0.5, 0.7801], ["O", "4c", 0.25, 0.25, 0.7611], ["O", "4d", 0.1021, 0, 0.343], ["O", "4d", 0.3914, 0, 0.2727], ["O", "4e", 0, 0.1543, 0.4039], ["O", "4e", 0, 0.2718, 0.8691], ["O", "8f", 0.1006, 0.3048, 0.3646], ["O", "8f", 0.1133, 0.0899, 0.8506], ["O", "8f", 0.1697, 0.4149, 0.7782], ["O", "8f", 0.207, 0.1393, 0.3413]], "relaxed_in": "r²SCAN", "starting_structure": "a measured one from the Crystallography Open Database", "slab": {"atoms": 192, "thickness_A": 21.8, "surface_cell": {"a": 10.62, "b": 11.04, "gamma": 90.0}}}, "values": {"surface_energy_J_per_m2": 1.4, "ionisation_energy_eV": 6.81, "electron_affinity_eV": 3.44, "ionisation_energy_hse06_eV": 7.55, "electron_affinity_hse06_eV": 3.12, "gap_at_face_eV": 2.49, "filled_surface_states_above_valence_top_eV": 0.88, "tensile_surface_stress_averaged_over_directions_N_per_m": -0.5, "outer_atoms_move_out_from_slab_middle_A": {"O": {"least": -0.59, "greatest": -0.03}}}, "ground_state": {"method": "r²SCAN", "program": "dft", "energy_above_hull_meV_per_atom": 0, "magnetic_order": "none"}, "notes_on_the_results": {"notes": ["Relaxing forms new Ga–O bonds of 1.85 Å in place of severed ones.", "It moves O atoms by up to 1.2 Å, so the values are of a face that has rearranged, and may no longer end as it was cut.", "Another cut of this face, which the learned potential puts about as low or lower, wasn't calculated to the end or failed a check."]}, "run_times": {"this_property": ["The learned potential PET-OMat, first guess at the structure, which DFT may not use (48 atoms): 12 s on 4 vCPUs (AMD EPYC).", "The learned potential PET-OMat, screening and relaxations of candidate slabs, 5 runs: from 2.0 min (at most 128 atoms, 1 face) to 13 min (at most 200 atoms, 8 faces) on 16 vCPUs, summing to 26 min.", "r²SCAN single point, 5 runs (cell with vacuum): from 9.7 min (240 atoms, 4 k-points) to 68 min (240 atoms, 20 k-points) on 32 vCPUs, summing to 2.9 h.", "r²SCAN single point, 15 runs: from 23 s (48 atoms, 28 k-points) to 19 min (144 atoms, 8 k-points, cell with vacuum) on 16 vCPUs, summing to 70 min.", "r²SCAN single point, 2 runs (48 atoms, 24 k-points): 39 to 40 s each on 4 vCPUs (AMD EPYC).", "r²SCAN relaxation in a fixed cell, 4 runs (cell with vacuum): from 4.7 min (96 atoms, 4 k-points, 7 steps) to 2.6 h (144 atoms, 8 k-points, 17 steps) on 16 vCPUs, summing to 4.4 h.", "r²SCAN single point with band energies, 2 runs (cell with vacuum): 27 min (144 atoms, 8 k-points, bands at 22 k-points) and 34 min (192 atoms, 4 k-points, bands at 12 k-points) on 16 vCPUs (AMD EPYC).", "r²SCAN single point with band energies (48 atoms, 12 k-points, bands at 1 k-point): 27 s on 4 vCPUs (AMD EPYC).", "HSE06 single point with band energies (48 atoms, 12 k-points, bands at 1 k-point): 2.5 min on 32 vCPUs (AMD EPYC).", "HSE06 single point (96 atoms, 4 k-points, cell with vacuum): 75 min on 32 vCPUs (AMD EPYC).", "Together these used 247 vCPU-hours.", "These runs were for 7 cuts of its faces together."]}}